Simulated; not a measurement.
{"formula": "Eu(OH)F", "space_group": "C2/m", "property": "relaxed structure and formation energy", "method": {"name": "r²SCAN", "program": "dft", "known_error": "On oxides and halides in our tests, it missed measured formation enthalpies by 0.07 eV per atom and volumes by 1% on average. Its competing phases and elements may have used any of our builds. Put on one zero, their energies agreed within 0.13 meV per atom in nine of ten, but about one magnetic run in fifty ended in another state."}, "notes": ["The hull is built from a list of measured and predicted phases of these elements, in the same method. Most of those were relaxed by a learned potential and then loosely by DFT, which in a few left the potential's cell as it was.", "The formation energy leaves out zero-point energy, which matters with so much hydrogen.", "r²SCAN can make the volume of a compound of divalent Eu 5% too small.", "r²SCAN can choose the wrong magnetic order, or give one to a crystal that really has none."], "caution": "Some of these results are doubtful; see the notes after them.", "values": {"formation_energy_eV_per_atom": -2.666, "energy_above_hull_meV_per_atom": 94, "cohesive_energy_eV_per_atom": 4.73, "band_gap_eV": 0.16, "gap_is_direct": false, "least_direct_gap_eV": 0.22, "density_g_per_cm3": 5.63, "volume_Å3_per_atom": 13.87, "magnetic_order": "ferromagnetic", "kind_of_order_is_decided_in_this_method": true, "net_moment_μB_per_formula_unit": 7.0, "dimensions_of_bonding": 3, "is_polar": false, "nearest_neighbours_Å": {"O–H": 0.96, "Eu–O": 2.41, "Eu–F": 2.45}, "neighbours": {"Eu": "3 O (2 at 2.41 and 1 at 2.52 Å) and 4 F (1 at 2.45, 1 at 2.62 and 2 at 2.73 Å)", "O": "1 H at 0.96 Å and 3 Eu (2 at 2.41 and 1 at 2.52 Å)", "H": "1 O at 0.96 Å, facing 1 O at 2.10 Å (O–H···O 128°)", "F": "4 Eu (1 at 2.45, 1 at 2.62 and 2 at 2.73 Å)"}, "shortest_distances_of_other_pairs_Å": {"Eu–Eu": 3.92}, "lowest_mixture_of_other_formulas": [{"formula": "Eu(OH)2", "space_group": "Pnma", "share_of_atoms": 0.417, "formation_energy_eV_per_atom": -1.922, "structure_is_by_analogy": true}, {"formula": "Eu5F12", "space_group": "I4/m", "share_of_atoms": 0.354, "formation_energy_eV_per_atom": -4.224, "structure_is_from": "our own calculations"}, {"formula": "Eu3O4", "space_group": "Pnma", "share_of_atoms": 0.146, "formation_energy_eV_per_atom": -3.175, "structure_is_from": "the Materials Project"}, {"formula": "H2", "share_of_atoms": 0.083}], "energy_above_that_mixture_meV_per_atom": 94}, "structure": {"cell": {"a": 8.681, "b": 3.972, "c": 6.653, "beta": 104.7}, "sites": [["Eu", "4i", 0.189, 0, 0.2349], ["O", "4i", 0.3732, 0, 0.5949], ["H", "4i", 0.4874, 0, 0.6215], ["F", "4i", 0.1229, 0, 0.8539]], "relaxed_in": "r²SCAN", "before_relaxation": {"source": "a calculated one from the Open Quantum Materials Database", "space_group": "C2/m", "cell": {"a": 8.303, "b": 3.753, "c": 6.358, "beta": 104.26}, "sites": [["Eu", "4i", 0.1949, 0, 0.2333], ["O", "4i", 0.3738, 0, 0.5949], ["H", "4i", 0.4938, 0, 0.6256], ["F", "4i", 0.1218, 0, 0.8528]]}}, "notes_on_the_results": {"notes": ["DFT reaches this structure both by itself and after a learned potential has taken the relaxation's first steps. No distortion of lower symmetry was looked for, except any that an order of spins or orbitals brings, so the crystal may be unstable against one.", "Through its 3 O and 4 F, Eu shares edges with 7 Eu, and corners with 4 Eu.", "The formation energy is relative to distorted bcc Eu (antiferromagnetic in r²SCAN), O₂ molecules, H₂ molecules and F₂ molecules.", "Another structure of this formula, one from OQMD in space group P6_3mc, lies 18 meV per atom below the crystal. That structure has a formation energy of −2.684 eV per atom and 13.3 Å³ per atom, and is listed with 8 atoms in its primitive cell. On its own mesh of k-points, that structure's gap is zero in r²SCAN (a full calculation may find another magnetic order, and a gap that differs by about 1 eV).", "Going by its formulas, the lowest mixture of competing phases holds more trivalent Eu than the crystal does. r²SCAN binds that ion too weakly, and so puts the crystal too low against that mixture.", "The band gap is indirect, from the zone-boundary point k = (0.5, 0.5, −0.5) to Γ. Both edges of the gap belong to the majority spin. The least direct gap within one spin lies at Γ. r²SCAN puts europium's filled 4f states too high, so the real gap may be much wider than r²SCAN's. Here k is in the reciprocal axes of the conventional cell."]}, "run_times": {"relaxation_and_ground_state": ["The learned potential PET-OMat, first guess at the structure, which DFT may not use (8 atoms): 8 s on 4 vCPUs (Intel Xeon).", "r²SCAN single point, 7 runs (8 atoms, spin-polarised): from 16 s (98 k-points) to 27 s (180 k-points, light settings) on 4 vCPUs (Intel Xeon), summing to 2.5 min.", "r²SCAN single point, 17 runs (spin-polarised): from 7 s (16 atoms, 90 k-points, light settings) to 17 s (32 atoms, 120 k-points) on 16 vCPUs, summing to 3.3 min.", "r²SCAN relaxation, 2 runs (8 atoms, spin-polarised): 10 s (98 k-points, 7 steps) and 14 s (180 k-points, 6 steps) on 16 vCPUs (Intel Xeon).", "r²SCAN single point with band energies, 2 runs (8 atoms, 480 k-points, spin-polarised): 11 s (bands at 20 k-points) and 17 s (bands at 349 k-points) on 16 vCPUs (Intel Xeon).", "Together these used 77 vCPU-minutes."]}}